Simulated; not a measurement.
{"formula": "Nb5Al", "space_group": "Cmmm", "property": "relaxed structure and formation energy", "method": {"name": "r²SCAN", "program": "dft", "known_error": "On alloys and other crystals with few anions or none in our tests, it missed measured formation enthalpies by 0.05 eV per atom and volumes by 1.5% on average. Its competing phases and elements may have used any of our builds. Put on one zero, their energies agreed within 0.13 meV per atom in nine of ten, but about one magnetic run in fifty ended in another state."}, "notes": ["A learned potential took the relaxation's first steps, and DFT finished it. No distortion of lower symmetry was looked for, except any that an order of spins or orbitals brings, so the crystal may be unstable against one.", "The hull is built from a list of measured and predicted phases of these elements, in the same method. Most of those were relaxed by a learned potential and then loosely by DFT, which in a few left the potential's cell as it was.", "In our tests the cohesive energies of 22 transition metals missed by 0.4 eV per atom on average, and a compound carries its elements' errors in proportion.", "The states at the Fermi level are averaged over about 0.1 eV.", "A label such as Nb1 counts that element's sites, in the structure's order.", "The formation energy is relative to bcc Nb and fcc Al.", "Our list of phases has no other structure of this formula, so none was compared."], "structure": {"cell": {"a": 4.501, "b": 13.683, "c": 3.44}, "sites": [["Nb", "2a", 0, 0, 0], ["Nb", "4i", 0, 0.33, 0], ["Nb", "4j", 0, 0.1599, 0.5], ["Al", "2c", 0.5, 0, 0.5]], "relaxed_in": "r²SCAN", "before_relaxation": {"source": "a calculated one from the Alexandria database", "space_group": "Cmmm", "cell": {"a": 4.527, "b": 13.756, "c": 3.442}, "sites": [["Nb", "2a", 0, 0, 0], ["Nb", "4i", 0, 0.3307, 0], ["Nb", "4j", 0, 0.1604, 0.5], ["Al", "2c", 0.5, 0, 0.5]]}}, "values": {"formation_energy_eV_per_atom": -0.132, "energy_above_hull_meV_per_atom": 43, "cohesive_energy_eV_per_atom": 6.09, "band_gap_eV": 0.0, "states_at_fermi_level_per_eV_per_atom": 0.84, "unenhanced_sommerfeld_coefficient_mJ_per_K2_per_mol_of_atoms": 1.99, "density_g_per_cm3": 7.71, "volume_Å3_per_atom": 17.65, "magnetic_order": "none", "dimensions_of_bonding": 3, "is_polar": false, "nearest_neighbours_Å": {"Nb–Nb": 2.78, "Nb–Al": 2.83}, "neighbours": {"Nb1": "10 Nb (4 at 2.78, 4 at 3.24 and 2 at 3.44 Å) and 4 Al at 2.83 Å", "Nb2": "12 Nb at 2.84 to 3.44 Å and 2 Al at 2.89 Å", "Nb3": "12 Nb (8 at 2.78 to 2.89 and 4 at 3.34 to 3.44 Å) and 2 Al at 3.14 Å", "Al": "12 Nb (4 at 2.83, 4 at 2.89 and 4 at 3.14 Å)"}, "shortest_distances_of_other_pairs_Å": {"Al–Al": 3.44}, "lowest_mixture_of_other_formulas": [{"formula": "Nb2Al", "space_group": "P4_2/mnm", "share_of_atoms": 0.5, "formation_energy_eV_per_atom": -0.349, "structure_is_from": "the Materials Project"}, {"formula": "Nb", "share_of_atoms": 0.5}], "energy_above_that_mixture_meV_per_atom": 43}, "notes_on_the_results": {"notes": ["The relaxed crystal is itself among the listed phases, one from Alexandria.", "No lower state came from starting with parallel or opposed spins."]}, "run_times": {"relaxation_and_ground_state": ["The learned potential PET-MAD, first guess at the structure, which DFT may not use (6 atoms): 12 s on 4 vCPUs (AMD EPYC).", "r²SCAN single point, 11 runs (6 atoms): from 4 s to 16 s (both of those: 320 k-points, spin-polarised, light settings) on 4 vCPUs, summing to 2.0 min.", "r²SCAN relaxation, 2 runs (6 atoms): 12 s (336 k-points, 7 steps) and 16 s (864 k-points, 5 steps) on 4 vCPUs (AMD EPYC 9R45).", "r²SCAN single point with band energies (6 atoms, 384 k-points, bands at 318 k-points): 8 s on 4 vCPUs (AMD EPYC 9R45).", "Together these used 11 vCPU-minutes."]}}